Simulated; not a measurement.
{"formula": "Zr5Co2", "space_group": "C2/c", "property": "electric field gradients and quadrupole couplings", "method": {"name": "r²SCAN", "program": "dft", "known_error": "In our tests on 74 crystals, 83 quadrupole couplings of various elements lay typically 10% from the measured ones, and within 25% four times in five, though small ones can be far off."}, "notes": ["The gradients are for atoms at rest. Vzz is the tensor's principal value of largest size. A coupling is the size of eQVzz/h, for the isotope's tabulated quadrupole moment Q (Stone, IAEA, INDC(NDS)-0833, 2021). A site's number counts its element's sites in the structure's order.", "The remaining notes are on the crystal's structure and ground state.", "r²SCAN puts the magnetic metals Cr, Fe and Co too low in energy beside many of their compounds, so one that has been made can seem unstable, most of all where that element is among its competing phases."], "caution": "Some of these results are doubtful; see the notes after them.", "values": {"sites": {"Zr1": {"Vzz_1e21_V_per_m2": -1.85, "asymmetry": 0.93, "isotope": "91Zr", "quadrupole_coupling_size_MHz": 7.86, "highest_NQR_line_MHz": 2.1}, "Zr2": {"Vzz_1e21_V_per_m2": -5.04, "asymmetry": 0.78, "isotope": "91Zr", "quadrupole_coupling_size_MHz": 21.4, "highest_NQR_line_MHz": 5.88}, "Zr3": {"Vzz_1e21_V_per_m2": -7.75, "asymmetry": 0.58, "isotope": "91Zr", "quadrupole_coupling_size_MHz": 33.0, "highest_NQR_line_MHz": 9.35}, "Co": {"Vzz_1e21_V_per_m2": 6.03, "asymmetry": 0.75, "Vzz_axis": "at 36° to its shortest bond (to Zr)", "isotope": "59Co", "quadrupole_coupling_size_MHz": 61.2, "highest_NQR_line_MHz": 12.3}}}, "structure": {"cell": {"a": 15.144, "b": 5.86, "c": 6.254, "beta": 95.36}, "sites": [["Zr", "4e", 0, 0.0673, 0.25], ["Zr", "8f", 0.0949, 0.3945, 0.9232], ["Zr", "8f", 0.217, 0.0686, 0.3094], ["Co", "8f", 0.1091, 0.1995, 0.5703]], "relaxed_in": "r²SCAN", "starting_structure": "a calculated one from the Alexandria database"}, "ground_state": {"method": "r²SCAN", "program": "dft", "energy_above_hull_meV_per_atom": 54, "magnetic_order": "none"}, "notes_on_the_results": {"notes": ["By Löwdin's projections, Co's d orbitals hold 7.91 electrons, and dxy + dx²−y² − (dxz + dyz)/2 − dz² is 0.00, with z along the axis of Vzz. These counts move charge from anions to cations, so they compare only between sites with like neighbours, and to about 0.03 electron. A positive imbalance makes Vzz more positive, but uneven p orbitals, which aren't counted, often outweigh it.", "At Zr1, Zr2 and Zr3, a coarser mesh of k-points may change the gradient by up to a quarter, or by 0.04 × 10²¹ V/m² where it is small.", "Where the asymmetry is near 1, Vzz's sign and axis say little."]}, "run_times": {"this_property": ["r²SCAN single point with electric field gradients, 2 runs (14 atoms): 25 s (750 k-points) and 48 s (384 k-points) on 16 vCPUs.", "r²SCAN single point (14 atoms, 384 k-points): 56 s on 16 vCPUs (Intel Xeon).", "Together these used 34 vCPU-minutes."]}}